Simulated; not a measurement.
{"formula": "Mn3GeC", "space_group": "Pm-3m", "property": "a calculation that gave no result", "of": {"calculation": "magnetocrystalline anisotropy", "settings": {"functional": "r2SCAN", "self-consistent": false}}, "method": {"name": "magnetocrystalline anisotropy, for the crystal as relaxed in r²SCAN", "program": "dft"}, "notes": ["The remaining notes are on the crystal's structure and ground state.", "A real form can lie above another if it is made at high pressure or temperature. DFT can also misrank two forms, as r²SCAN puts rutile above anatase, and hcp Co above bcc.", "r²SCAN can give a metal moments that are too large, or that the real one lacks, and can choose the wrong order."], "caution": "The crystal's structure or ground state is in some doubt; see the notes after the results.", "structure": {"cell": {"a": 3.998}, "sites": [["Mn", "3c", 0, 0.5, 0.5], ["Ge", "1a", 0, 0, 0], ["C", "1b", 0.5, 0.5, 0.5]], "relaxed_in": "r²SCAN", "starting_structure": "a calculated one from the Materials Project"}, "ground_state": {"method": "r²SCAN", "program": "dft", "energy_above_hull_meV_per_atom": 43, "magnetic_order": "antiferromagnetic"}, "notes_on_the_results": {"notes": ["The anisotropy is not settled, since the spins' response to spin–orbit coupling comes out unstable. An unstable response may be the method's fault, or the calculated collinear order may be no minimum.", "The remaining notes are on the crystal's structure and ground state.", "The crystal lies 43 meV per atom above another structure of this formula, one built by analogy with a form of V₃GeC, in space group Cmcm.", "In its magnetic order, a distortion strains the crystal by up to 2.9%, which is averaged out in the structure that is given."]}, "run_times": {"this_calculation": ["r²SCAN single point with force-theorem magnetic anisotropy, stopped by an error, 3 runs (10 atoms, 7×7×7 k-mesh, spin-polarised): 25 to 39 s each on 16 vCPUs (AMD EPYC), summing to 93 s."]}}